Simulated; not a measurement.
{"formula": "LaIrSn", "space_group": "P-62m", "property": "Bader charges", "method": {"name": "r²SCAN, with Bader's analysis of the density", "program": "our DFT code", "known_error": "In our tests on over 100 crystals, our DFT code's and VASP's mean charges of an element differed by 0.01 e in the median, and by about 0.3 e at most, in perchlorates, where our DFT code's match a calculation with all the electrons."}, "notes": ["Sites are numbered by element in the order of the structure's list, and are given only where an element's atoms differ by 0.05 e or more.", "A Bader charge is not an oxidation state: in a salt it's usually smaller, and in an alloy it also counts how the atoms share the space.", "Our own script averages the atoms' charges, and gives any maximum of the density on a bond between two like atoms of a non-metal or metalloid to those atoms.", "Electrons between the atoms, as in an electride, count as an atom's unless the density has a maximum there.", "The values leave out spin–orbit coupling."], "values": {"mean_charges_e": {"La": 1.46, "Ir": -1.55, "Sn": 0.09}, "charges_of_unlike_sites_e": {"Ir1": -1.48, "Ir2": -1.59}, "mean_basin_volumes_Å3": {"La": 20.9, "Ir": 26.2, "Sn": 22.0}}, "structure": {"cell": {"a": 7.516, "c": 4.242}, "sites": [["La", "3f", 0.4167, 0, 0], ["Ir", "1a", 0, 0, 0], ["Ir", "2d", "1/3", "2/3", 0.5], ["Sn", "3g", 0.7544, 0, 0.5]], "relaxed_in": "r²SCAN", "starting_structure": "a calculated one from the Materials Project"}, "ground_state": {"method": "r²SCAN", "program": "our DFT code", "energy_above_hull_meV_per_atom": 0, "magnetic_order": "none"}, "run_times": {"this_property": ["Our DFT code, r²SCAN single point with Bader charges (9 atoms, 588 k-points): 46 s on 4 vCPUs (AMD EPYC)."]}}